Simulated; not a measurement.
{"formula": "NdY2In3Se6", "space_group": "C2/m", "property": "effective masses", "method": {"name": "r²SCAN+rVV10 without spin–orbit coupling or phonons, as the bare bands' conductivity masses, averaged over each edge's carriers at 300 K", "program": "Our DFT code and BoltzTraP2 26.3.1", "known_error": "We have no test with 4f electrons in the core, and in our tests against HSE06 with spin–orbit coupling, r²SCAN's mean masses were 8% off for the electrons of 12 semiconductors and 13% off for the holes of nine, which were mostly too light."}, "notes": ["A carrier's mass is the harmonic mean over directions.", "The distance to the next band is the least at one k-point, among the states within 0.1 eV of the edge.", "Spin–orbit coupling on its heavy atoms can change the masses markedly.", "Real 4f levels, which are left out, can lie within the gap, and then take the place of a band edge.", "Coordinates of k are in the reciprocal axes of the conventional cell.", "The remaining notes are on the crystal's structure and ground state.", "Nd is calculated as trivalent, with its 4f electrons held in the core, so their moment and levels are left out. Its PAW file is pslibrary's, regenerated with an added f projector that was set by agreement with VASP."], "caution": "The crystal's structure or ground state is in some doubt; see the notes after the results.", "values": {"electron_mass_mₑ": 0.71, "electron_masses_by_direction_mₑ": {"along a": 0.48, "along b": 0.52, "normal to the ab plane": 5.8}, "electron_density_of_states_mass_mₑ": 2.5, "effective_density_of_conduction_states_at_300_K_per_cm3": 9.8e+19, "conduction_bottom_at": "zone-boundary point k = (0.5, 0.5, −0.5)", "distance_to_the_next_conduction_band_eV": 0.17, "hole_mass_mₑ": 0.23, "hole_masses_by_direction_mₑ": {"normal to the ab plane": 0.14, "along a": 0.36, "along b": 0.36}, "hole_density_of_states_mass_mₑ": 0.25, "effective_density_of_valence_states_at_300_K_per_cm3": 3.2e+18, "valence_top_at": "zone-boundary point k = (0, 0, 0.5)", "distance_to_the_next_valence_band_eV": 1.58}, "structure": {"cell": {"a": 7.195, "b": 12.455, "c": 8.03, "beta": 107.35}, "sites": [["Nd", "2a", 0, 0, 0], ["Y", "4g", 0, 0.3333, 0], ["In", "2d", 0, 0.5, 0.5], ["In", "4h", 0, 0.1651, 0.5], ["Se", "4i", 0.2716, 0, 0.7893], ["Se", "8j", 0.242, 0.1709, 0.2135]], "relaxed_in": "r²SCAN+rVV10", "starting_structure": "a calculated one from the Alexandria database"}, "ground_state": {"method": "r²SCAN+rVV10", "program": "our DFT code", "energy_above_hull_meV_per_atom": 59, "magnetic_order_without_4f_moments": "none"}, "notes_on_the_results": {"notes": ["The remaining notes are on the crystal's structure and ground state.", "At its size, the gap in r²SCAN+rVV10 is typically 20 to 40% too narrow, by our tests, and can be under half the real one."]}, "run_times": {"this_property": ["Our DFT code, r²SCAN+rVV10 single point with band energies, 6 runs (12 atoms, 84 k-points): from 7 s (bands at 55 k-points) to 25 s (bands at 320 k-points) on 16 vCPUs (AMD EPYC), summing to 1.7 min.", "BoltzTraP2, band interpolation and Boltzmann transport (12 atoms, 5 bands, 691 irreducible k-points): 27 s on 4 vCPUs (AMD EPYC).", "Together these used 29 vCPU-minutes."]}}